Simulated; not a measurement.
{"formula": "CaCoPoO5", "space_group": "C2/c", "property": "relaxed structure and formation energy", "method": {"name": "r²SCAN+U (U = 2.3 eV on Co)", "program": "our DFT code", "known_error": "On oxides and halides with a U in our tests, it missed measured formation enthalpies by 0.03 eV per atom and volumes by 1% on average."}, "notes": ["DFT took every step of the relaxation. No distortion of lower symmetry was looked for, except any that an order of spins or orbitals brings, so the crystal may be unstable against one.", "The values with spin–orbit coupling rest on a further run, with no atom moved and the spins started along c. All the others leave it out. In our tests on six compounds, our DFT code and VASP differed by 0.01 eV per atom on average in the coupling's effect on the formation energy.", "The hull is built from a list of measured and predicted phases of these elements, in the same method. Most of those were relaxed by a learned potential and then loosely by DFT, which in a few left the potential's cell as it was.", "The energies of the metals with a U, and of O₂, F₂ and Cl₂, each have a shift that is fitted to measured formation enthalpies.", "The density takes Po's mass number as 209.", "A label such as O1 counts that element's sites, in the structure's order.", "Our list of phases has no other structure of this formula, so none was compared.", "Nearly all the compounds of Po from which the hull is built are copies of like elements' compounds, so a missing competing phase is likelier than usual.", "Polonium has no stable isotope, so this crystal is radioactive.", "Its gap is called direct or indirect in the zone of the magnetic cell, which is twice as large as the crystal's primitive cell and folds its bands.", "Without spin–orbit coupling, the gap in r²SCAN+U of a compound of Pb, Bi or Po can be far wider than the real one, as it is in PbTe and Bi₂Te₃.", "r²SCAN+U can choose the wrong magnetic order, or give one to a crystal that really has none."], "caution": "Some of these results are doubtful; see the notes after them.", "structure": {"cell": {"a": 6.837, "b": 9.443, "c": 7.652, "beta": 114.64}, "sites": [["Ca", "4e", 0, 0.3377, 0.25], ["Co", "4e", 0, 0.688, 0.25], ["Po", "4a", 0, 0, 0], ["O", "4e", 0, 0.0876, 0.25], ["O", "8f", 0.1146, 0.1973, 0.6075], ["O", "8f", 0.1856, 0.4511, 0.9243]], "relaxed_in": "r²SCAN+U (U = 2.3 eV on Co)", "before_relaxation": {"source": "a guess, made by putting other elements into another crystal's structure, with its cell estimated from like compounds, by learned potentials and a fit to DFT's volumes", "space_group": "C2/c", "cell": {"a": 6.788, "b": 9.469, "c": 7.681, "beta": 111.83}, "sites": [["Ca", "4e", 0, 0.3254, 0.25], ["Co", "4e", 0, 0.6889, 0.25], ["Po", "4a", 0, 0, 0], ["O", "4e", 0, 0.0654, 0.25], ["O", "8f", 0.0863, 0.1971, 0.5807], ["O", "8f", 0.1991, 0.4601, 0.9058]]}}, "values": {"formation_energy_eV_per_atom": -1.611, "energy_above_hull_meV_per_atom": 106, "band_gap_eV": 0.26, "gap_is_direct": false, "least_direct_gap_eV": 0.3, "density_g_per_cm3": 5.74, "volume_Å3_per_atom": 14.03, "magnetic_order": "antiferromagnetic", "kind_of_order_is_decided_in_this_method": true, "net_moment_μB_per_formula_unit": 0.0, "formation_energy_with_spin_orbit_eV_per_atom": -1.52, "band_gap_with_spin_orbit_eV": 0.27, "dimensions_of_bonding": 3, "is_polar": false, "nearest_neighbours_Å": {"Co–O": 1.92, "Po–O": 2.03, "Ca–O": 2.36}, "neighbours": {"Ca": "7 O (5 at 2.36 to 2.44 and 2 at 2.84 Å) [2 more O at 3.41 Å]", "Co": "4 O at 1.92 Å [CoO₄ tetrahedron, angles 94 to 118°]", "Po": "6 O (2 at 2.03, 2 at 2.06 and 2 at 2.08 Å) [PoO₆ octahedron, angles 82 to 98°]", "O1": "2 Po at 2.08 Å (133° apart) and 1 Ca at 2.36 Å", "O2": "1 Co at 1.92 Å, 1 Po at 2.06 Å (Co–O–Po 124°) and 2 Ca at 2.42 and 2.84 Å", "O3": "1 Co at 1.92 Å, 1 Po at 2.03 Å (Co–O–Po 132°) and 1 Ca at 2.44 Å"}, "shortest_distances_of_other_pairs_Å": {"Ca–Co": 3.31, "Ca–Po": 3.5, "Co–Po": 3.51, "Po–Po": 3.83}, "lowest_mixture_of_other_formulas": [{"formula": "CaPo3O8", "space_group": "C2/c", "share_of_atoms": 0.375, "formation_energy_eV_per_atom": -1.49, "structure_is_by_analogy": true}, {"formula": "Ca3PoO6", "space_group": "R-3", "share_of_atoms": 0.312, "formation_energy_eV_per_atom": -2.487, "structure_is_by_analogy": true}, {"formula": "Co3O4", "space_group": "Fd-3m", "share_of_atoms": 0.292, "formation_energy_eV_per_atom": -1.309, "structure_is_from": "the Materials Project"}, {"formula": "O2", "share_of_atoms": 0.021}], "energy_above_that_mixture_meV_per_atom": 106}, "notes_on_the_results": {"notes": ["Through its 7 O, Ca shares edges with 2 Ca, 1 Co and 4 Po, and corners with 4 Co. Through its 4 O, Co shares an edge with 1 Ca, and corners with 4 Ca and 4 Po. Through its 6 O, Po shares edges with 4 Ca, and corners with 4 Co and 2 Po (Po–O–Po 133°).", "The formation energy is relative to fcc Ca, Co's fitted energy, simple cubic Po and O₂'s fitted energy.", "Occupations of the d shells' natural orbitals, out of 1 for each spin, with U = 2.3 eV on Co: Co, majority 1.00, 0.99 × 2, 0.97 × 2 and minority 0.99, 0.94, 0.13, 0.12, 0.10.", "The electrons with a U may settle in several states, and this is the lowest that a search found in this cell.", "Spin–orbit coupling changes the gap by at most a third, and on average narrows the direct gaps by under a third of the least one, so the bands are taken not to be inverted by it. Its band edges weren't searched for again with spin–orbit coupling, so its gap with that may be too wide."]}, "run_times": {"relaxation_and_ground_state": ["Our DFT code, r²SCAN+U single point, 6 runs: from 27 s (32 atoms, 12 k-points, spin-polarised, light settings) to 51 s (16 atoms, 45 k-points, spin-polarised) on 4 vCPUs (Intel Xeon), summing to 4.2 min.", "Our DFT code, r²SCAN+U single point, 18 runs: from 19 s (16 atoms, 96 k-points, spin-polarised, light settings) to 90 s (32 atoms, 90 k-points, spin-polarised) on 16 vCPUs (Intel Xeon), summing to 13 min.", "Our DFT code, r²SCAN+U search for the lowest filling of the orbitals, 2 runs (spin-polarised, light settings): 40 s (32 atoms, 8 k-points) and 80 s (16 atoms, 12 k-points) on 4 vCPUs (Intel Xeon).", "Our DFT code, r²SCAN+U relaxation, 3 runs (16 atoms): from 56 s (180 k-points, 3 steps) to 6.1 min (100 k-points, spin-polarised, 13 steps) on 16 vCPUs (Intel Xeon), summing to 9.2 min.", "Our DFT code, r²SCAN+U single point with band energies, 3 runs (32 atoms, spin-polarised): from 68 s (90 k-points, bands at 35 k-points) to 2.0 min (90 k-points, bands at 123 k-points) on 16 vCPUs (Intel Xeon), summing to 4.6 min.", "Our DFT code, r²SCAN+U+SOC single point with band energies (32 atoms, 32 k-points, bands at 15 k-points): 11 min on 16 vCPUs (Intel Xeon).", "Together these used 11 vCPU-hours."]}}